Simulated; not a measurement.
{"formula": "Hf3CN2", "space_group": "P-3m1", "property": "band gap", "method": {"name": "HSE06, without phonons or spin–orbit coupling", "program": "dft", "known_error": "In our tests HSE06 closed several narrow gaps, of up to 0.3 eV, and an optical one of 0.75 eV. A zero can also be false where the real crystal has a lower symmetry."}, "notes": ["The calculation keeps the crystal's symmetry, so it could miss a gap that needs orbitals or charges to order, or atoms to pair."], "structure": {"cell": {"a": 3.231, "c": 7.907}, "sites": [["Hf", "1a", 0, 0, 0], ["Hf", "2d", "1/3", "2/3", 0.3366], ["C", "1b", 0, 0, 0.5], ["N", "2d", "1/3", "2/3", 0.8393]], "relaxed_in": "r²SCAN", "starting_structure": "a calculated one from the Open Quantum Materials Database"}, "values": {"band_gap_eV": 0.0}, "ground_state": {"method": "r²SCAN", "program": "dft", "energy_above_hull_meV_per_atom": 18, "band_gap_eV": 0.0, "band_gap_with_spin_orbit_eV": 0.0, "magnetic_order": "none"}, "notes_on_the_results": {"notes": ["The remaining notes are on the crystal's structure and ground state.", "Another structure of this formula, one from Alexandria in space group Immm, lies 16 meV per atom below the crystal."]}, "run_times": {"this_property": ["HSE06 single point with band energies (6 atoms, 243 k-points, bands at 7 k-points): 1.7 min on 16 vCPUs (AMD EPYC)."]}}